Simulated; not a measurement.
{"material": "amorphous SiO₂/largely crystalline HfO₂ with an oxide layer of 75% Lu and 25% La", "family": "dipole layers between amorphous silica and largely crystalline hafnia", "design": {"dopant": "La", "codopant": "Lu", "share": 75}, "added_cations_1e14_per_cm2": {"La": 1.81, "Lu": 5.44}, "method": "Learned potentials made this structure. NEP89 quenched the two films, and PET-MAD relaxed them, and then, with every mass set to 25 u, melted the middle of the stack at 5000 K, held it at 3200 K for 4.5 ps, cooled it to 1400 K in 9 ps and then to 100 K, and relaxed it. r²SCAN at 500 eV (PAW, Γ point, dipole correction) then relaxed it for up to 12 steps, towards 0.12 eV/Å. Atoms tagged 0 stayed where the potentials put them, and those tagged 2 moved as one body. The undoped stacks' and crystalline oxides' values were calculated beforehand in the DFT code, with the same PAW files. A threshold shift is the vacuum step of a blank, which is the same stack with a layer of HfO₂, less this stack's.", "check_against_measurements": "This method missed its check: for six elements, differences between mean shifts were 0.32 V off, where 0.25 was allowed and predicting no change gives 0.44. That supports a large change's direction, and not its size. The other quantities are unchecked. No measured shift was compared for Lu.", "limits": "There is no silicon channel, gate metal or fixed charge, and the layer was put at the interface by hand. The potentials have no explicit long-range electrostatics. PET-MAD's energies favour large dipoles more than r²SCAN's do, so it probably exaggerates differences between layers. The slab's free faces can set its gap. The melt's height is fixed by an assumed volume for each oxide, which the added thickness mostly repeats.", "note": "This is one small glass. Its step scatters from glass to glass by 0.6 to 1.2 V, depending on the layer, so only the mean of many is a prediction. A state's shares are as the DFT code divides it among the atoms, and another division would give other shares.", "zero_of_the_shifts": "The blank only adds HfO₂ to HfO₂, which should shift nothing, yet its vacuum step lies 0.26 ± 0.05 V from that of the stack with no layer, for an unknown cause. So the zero of these shifts is unsure by about that much, and those from the blank were mostly more negative than the measured ones.", "threshold_shift_of_all_cells_V": {"mean": -0.294, "standard_error": 0.073, "cells": 128, "mean_from_the_stack_with_no_layer": -0.029}, "r2SCAN": {"vacuum_step_hafnia_less_silica_eV": -0.122, "slab_gap_eV": 3.719, "highest_filled_state_shares": {"O": 0.95, "Si": 0.0, "Hf": 0.05, "La": 0.0, "Lu": 0.0}, "lowest_empty_state_shares": {"O": 0.62, "Si": 0.1, "Hf": 0.06, "La": 0.03, "Lu": 0.19}, "threshold_shift_V": -1.049, "largest_force_left_eV_per_angstrom": 0.066, "dopants": {"La": {"effective_coordination_number": 5.52, "oxygen_bond_angstrom": 2.42, "share_of_its_oxygens_on_Si": 0.23, "share_of_its_oxygens_on_Hf": 0.92}, "Lu": {"effective_coordination_number": 4.88, "oxygen_bond_angstrom": 2.184, "share_of_its_oxygens_on_Si": 0.32, "share_of_its_oxygens_on_Hf": 0.68}}, "Si_O_Si_bridges": 43, "oxygens_on_one_Si": 10, "O_O_bonds": 0}, "structure_from_the_learned_potentials": {"cell_angstrom": [10.5, 10.5, 29.0], "elements": "O O O O O Si Si O O O O O O O Si O O Si O O O Si Si Si Si O O Si O O O Si O Si O O O O O O O Si O O O Si O Si O O Si Si O O Si O Si O O Si Si O O O Si O Si O O Si O Si Hf Hf Hf Hf Hf O O O O Hf O O Hf O Hf Hf Hf O O O O Hf O Hf O O O O O O O O O O O O O O O Hf Hf O Hf O Hf O O O Hf O Hf O O O O Hf O Hf O Hf Hf Hf O O O O O O O O O Hf O La O Lu O Lu O O O O O Lu Lu O O O La Lu O Lu", "tags": "11101111001111100001111010001011000001101101100001000001001011000110000121212121212221212211122211122221221121121221221211112211111121221221221111111111111111111111", "positions_angstrom": [[3.19, 5.8, 12.011], [2.737, 7.465, 10.182], [6.153, 6.119, 8.592], [6.349, 4.383, 5.64], [6.738, 9.028, 9.056], [6.726, 5.87, 11.036], [3.825, 10.088, 11.43], [6.02, 5.147, 18.041], [3.03, 7.819, 5.992], [0.044, 4.913, 8.37], [10.234, 0.427, 9.682], [8.182, 9.409, 11.656], [7.572, 0.928, 9.765], [4.172, 6.18, 16.383], [3.821, 7.176, 11.364], [4.617, 9.996, 6.161], [5.6, 1.878, 5.646], [1.66, 4.864, 8.427], [2.139, 3.711, 7.394], [7.134, 5.301, 12.506], [5.17, 10.431, 10.591], [8.886, 8.062, 11.203], [2.467, 8.808, 9.288], [7.954, 4.515, 5.904], [5.624, 6.378, 17.008], [3.749, 8.804, 8.341], [10.024, 2.492, 7.326], [2.183, 3.877, 5.774], [6.606, 4.391, 10.201], [4.959, 3.397, 7.72], [0.844, 3.233, 19.467], [3.124, 4.523, 10.948], [3.728, 3.622, 5.344], [8.817, 10.15, 6.04], [9.662, 0.844, 5.309], [1.021, 2.878, 5.178], [1.15, 9.013, 8.339], [8.135, 9.714, 17.071], [9.579, 7.376, 12.551], [2.187, 6.271, 7.832], [1.807, 4.516, 10.019], [4.243, 2.215, 12.755], [5.723, 0.973, 8.119], [9.78, 8.357, 9.857], [2.596, 10.03, 10.362], [6.803, 7.678, 8.191], [1.872, 5.429, 5.365], [10.202, 9.527, 8.823], [5.679, 7.827, 7.022], [3.87, 8.607, 12.178], [5.149, 3.364, 6.092], [10.038, 2.383, 5.698], [9.385, 9.998, 7.542], [8.171, 4.303, 7.52], [5.798, 0.552, 6.537], [3.317, 3.225, 11.859], [9.48, 3.697, 8.268], [8.848, 3.365, 5.158], [5.374, 6.792, 11.11], [4.233, 8.568, 6.827], [6.272, 0.071, 9.398], [9.169, 2.978, 9.67], [7.244, 10.468, 6.157], [8.555, 5.945, 5.388], [9.135, 7.288, 6.107], [3.517, 0.698, 12.602], [5.543, 4.607, 8.876], [8.223, 7.359, 7.466], [0.26, 7.228, 6.285], [1.817, 6.752, 6.32], [8.934, 8.699, 5.306], [9.062, 1.408, 10.18], [0.913, 1.36, 23.406], [4.586, 8.469, 19.524], [3.507, 3.11, 22.321], [4.742, 1.608, 16.172], [8.756, 6.61, 22.298], [1.379, 6.481, 15.568], [2.391, 4.859, 22.025], [4.051, 6.49, 20.034], [7.636, 4.861, 22.013], [4.601, 4.589, 19.5], [4.878, 3.114, 23.794], [7.32, 10.105, 23.831], [6.172, 1.359, 23.417], [8.985, 10.377, 20.179], [3.508, 6.612, 22.318], [10.078, 5.665, 16.446], [8.754, 10.11, 22.297], [2.065, 3.108, 23.842], [8.876, 6.445, 20.201], [3.296, 4.149, 17.973], [0.35, 9.954, 13.335], [6.173, 4.86, 23.414], [10.122, 3.11, 23.773], [0.917, 4.858, 23.408], [10.356, 8.718, 18.166], [5.261, 10.304, 15.701], [8.807, 3.25, 20.114], [4.918, 1.366, 21.835], [4.918, 8.36, 21.834], [7.321, 6.61, 23.828], [2.063, 6.611, 23.834], [0.607, 6.028, 18.247], [7.637, 8.36, 22.01], [10.165, 1.364, 21.816], [0.549, 3.912, 16.268], [6.107, 2.984, 19.545], [10.165, 8.364, 21.818], [6.341, 2.638, 16.654], [2.65, 2.005, 16.327], [6.174, 8.358, 23.412], [6.685, 8.972, 16.027], [7.321, 3.111, 23.83], [0.917, 8.361, 23.405], [0.933, 2.69, 13.804], [3.506, 10.113, 22.317], [4.877, 10.113, 23.789], [5.922, 7.776, 17.896], [2.062, 10.111, 23.838], [5.222, 1.076, 19.841], [3.301, 8.625, 18.162], [7.508, 3.252, 18.134], [6.176, 9.884, 19.492], [10.124, 6.611, 23.772], [4.877, 6.612, 23.794], [10.106, 1.03, 15.422], [10.072, 4.944, 19.609], [0.885, 0.866, 18.388], [10.096, 10.384, 17.1], [3.585, 2.903, 20.173], [2.412, 2.369, 18.414], [8.754, 3.111, 22.298], [9.974, 1.588, 19.703], [2.389, 1.363, 22.023], [10.165, 4.859, 21.82], [7.59, 8.974, 14.317], [2.392, 8.364, 22.024], [4.915, 4.865, 21.835], [4.231, 1.316, 18.128], [10.121, 10.116, 23.771], [7.636, 1.36, 22.019], [5.715, 2.176, 12.199], [9.852, 2.973, 14.853], [1.119, 9.436, 15.903], [8.278, 8.458, 19.243], [8.837, 4.776, 17.886], [1.627, 7.841, 17.406], [8.85, 1.717, 17.98], [8.794, 0.093, 13.305], [6.628, 6.812, 15.759], [7.887, 6.885, 10.552], [9.024, 1.646, 11.752], [3.731, 10.206, 20.27], [9.448, 7.382, 15.516], [1.555, 0.778, 14.486], [7.496, 3.109, 12.266], [4.165, 2.564, 14.335], [4.191, 4.734, 9.748], [8.163, 2.225, 14.013], [2.751, 4.503, 15.597], [8.021, 6.681, 14.059], [9.015, 4.872, 14.823], [0.469, 8.045, 14.253]]}, "structure_after_r2SCAN": {"cell_angstrom": [10.5, 10.5, 29.0], "elements": "O O O O O Si Si O O O O O O O Si O O Si O O O Si Si Si Si O O Si O O O Si O Si O O O O O O O Si O O O Si O Si O O Si Si O O Si O Si O O Si Si O O O Si O Si O O Si O Si Hf Hf Hf Hf Hf O O O O Hf O O Hf O Hf Hf Hf O O O O Hf O Hf O O O O O O O O O O O O O O O Hf Hf O Hf O Hf O O O Hf O Hf O O O O Hf O Hf O Hf Hf Hf O O O O O O O O O Hf O La O Lu O Lu O O O O O Lu Lu O O O La Lu O Lu", "tags": "11101111001111100001111010001011000001101101100001000001001011000110000121212121212221212211122211122221221121121221221211112211111121221221221111111111111111111111", "positions_angstrom": [[3.186, 5.814, 11.993], [2.697, 7.486, 10.189], [6.13, 6.115, 8.557], [6.349, 4.383, 5.64], [6.743, 9.041, 9.028], [6.691, 5.882, 10.974], [3.844, 10.099, 11.416], [5.922, 5.152, 17.956], [3.03, 7.819, 5.992], [0.044, 4.913, 8.37], [10.24, 0.428, 9.675], [8.154, 9.409, 11.588], [7.593, 0.938, 9.718], [4.103, 6.184, 16.259], [3.805, 7.196, 11.349], [4.617, 9.996, 6.161], [5.6, 1.878, 5.646], [1.66, 4.864, 8.427], [2.139, 3.711, 7.394], [7.083, 5.334, 12.451], [5.194, 10.433, 10.587], [8.848, 8.054, 11.152], [2.465, 8.829, 9.286], [7.954, 4.515, 5.904], [5.54, 6.376, 16.918], [3.749, 8.804, 8.341], [10.024, 2.492, 7.326], [2.183, 3.877, 5.774], [6.584, 4.393, 10.163], [4.959, 3.397, 7.72], [0.718, 3.236, 19.355], [3.114, 4.537, 10.93], [3.728, 3.622, 5.344], [8.817, 10.15, 6.04], [9.662, 0.844, 5.309], [1.021, 2.878, 5.178], [1.15, 9.013, 8.339], [8.057, 9.692, 16.95], [9.524, 7.338, 12.476], [2.187, 6.271, 7.832], [1.788, 4.531, 10.019], [4.248, 2.238, 12.712], [5.723, 0.973, 8.119], [9.775, 8.34, 9.827], [2.618, 10.056, 10.347], [6.803, 7.678, 8.191], [1.872, 5.429, 5.365], [10.202, 9.527, 8.823], [5.679, 7.827, 7.022], [3.876, 8.621, 12.165], [5.149, 3.364, 6.092], [10.038, 2.383, 5.698], [9.385, 9.998, 7.542], [8.171, 4.303, 7.52], [5.798, 0.552, 6.537], [3.304, 3.226, 11.816], [9.48, 3.697, 8.268], [8.848, 3.365, 5.158], [5.344, 6.813, 11.048], [4.233, 8.568, 6.827], [6.289, 0.076, 9.395], [9.183, 2.982, 9.672], [7.244, 10.468, 6.157], [8.555, 5.945, 5.388], [9.135, 7.288, 6.107], [3.537, 0.716, 12.576], [5.523, 4.61, 8.86], [8.223, 7.359, 7.466], [0.26, 7.228, 6.285], [1.817, 6.752, 6.32], [8.934, 8.699, 5.306], [9.068, 1.41, 10.179], [0.759, 1.361, 23.284], [4.473, 8.475, 19.416], [3.353, 3.112, 22.199], [4.66, 1.58, 16.099], [8.602, 6.611, 22.176], [1.326, 6.423, 15.459], [2.237, 4.86, 21.904], [3.93, 6.487, 19.896], [7.482, 4.862, 21.891], [4.478, 4.577, 19.384], [4.724, 3.116, 23.673], [7.166, 10.106, 23.709], [6.018, 1.36, 23.295], [8.852, 10.395, 20.049], [3.354, 6.613, 22.196], [10.022, 5.624, 16.363], [8.6, 10.111, 22.175], [1.911, 3.109, 23.72], [8.733, 6.425, 20.079], [3.216, 4.112, 17.815], [0.297, 9.912, 13.246], [6.019, 4.861, 23.293], [9.968, 3.111, 23.651], [0.763, 4.859, 23.286], [10.289, 8.717, 18.084], [5.189, 10.292, 15.6], [8.669, 3.251, 19.988], [4.764, 1.368, 21.714], [4.764, 8.362, 21.712], [7.167, 6.611, 23.707], [1.909, 6.612, 23.713], [0.509, 6.019, 18.161], [7.483, 8.361, 21.888], [10.011, 1.365, 21.694], [0.483, 3.853, 16.23], [5.976, 2.976, 19.441], [10.011, 8.365, 21.696], [6.238, 2.625, 16.58], [2.555, 1.941, 16.188], [6.02, 8.359, 23.291], [6.593, 8.952, 15.94], [7.167, 3.112, 23.709], [0.763, 8.362, 23.284], [0.9, 2.672, 13.739], [3.352, 10.114, 22.196], [4.723, 10.114, 23.668], [5.829, 7.784, 17.784], [1.908, 10.112, 23.717], [5.098, 1.068, 19.737], [3.215, 8.647, 18.033], [7.399, 3.256, 18.05], [6.057, 9.887, 19.38], [9.97, 6.612, 23.65], [4.723, 6.613, 23.672], [10.045, 0.974, 15.3], [9.95, 4.934, 19.511], [0.77, 0.87, 18.278], [10.014, 10.35, 17.003], [3.438, 2.907, 20.044], [2.288, 2.362, 18.285], [8.6, 3.112, 22.176], [9.852, 1.597, 19.58], [2.235, 1.364, 21.901], [10.011, 4.86, 21.698], [7.503, 8.921, 14.226], [2.238, 8.365, 21.903], [4.761, 4.866, 21.713], [4.112, 1.311, 18.023], [9.967, 10.117, 23.65], [7.482, 1.361, 21.898], [5.712, 2.214, 12.127], [9.826, 2.936, 14.801], [1.055, 9.394, 15.805], [8.191, 8.452, 19.142], [8.74, 4.768, 17.757], [1.552, 7.814, 17.311], [8.749, 1.725, 17.848], [8.742, 0.066, 13.292], [6.574, 6.776, 15.686], [7.84, 6.9, 10.46], [9.006, 1.634, 11.75], [3.604, 10.208, 20.147], [9.412, 7.358, 15.444], [1.517, 0.733, 14.416], [7.504, 3.139, 12.284], [4.17, 2.616, 14.277], [4.162, 4.752, 9.714], [8.093, 2.185, 14.005], [2.7, 4.471, 15.487], [7.961, 6.667, 14.013], [8.991, 4.835, 14.694], [0.44, 7.994, 14.161]]}, "run_times": ["melt and quench of 2 cells with the learned potential PET-MAD, 64 runs (164 atoms): 2,063 to 4,478 s each on 4 vCPUs (AMD EPYC, Intel Xeon).", "r²SCAN relaxation, 128 runs (164 atoms): 134 to 1,118 s each on 16 vCPUs (AMD EPYC, Intel Xeon).", "HSE06 single point, 4 runs (164 atoms): 460 to 933 s each on 16 vCPUs (AMD EPYC, Intel Xeon)."]}